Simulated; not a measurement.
{"formula": "Zr3Al4C6", "space_group": "R-3m", "property": "vacancy", "of": {"defect": "C vacancy", "site": ["C", "6c", 0, 0, 0.192], "charge": 0}, "method": {"name": "r²SCAN supercell, relaxed in a fixed cell", "program": "dft", "known_error": "In 25 pure metals the vacancy's energy was 0.3 eV from the measured one on average and up to 1.1 eV off; no alloy or metallic compound was checked, and of magnetic compounds only two oxides, whose O vacancies were 0.3 and 0.9 eV too high."}, "notes": ["It is in a supercell of 91 atoms that repeats every 8.8 Å.", "An element's sites are numbered in the order in which the structure lists them.", "The remaining notes are on the crystal's structure and ground state.", "A measured crystal that otherwise matches it is reported with a distortion to a lower symmetry, which the calculated one lacks."], "caution": "Some of these results are doubtful; see the notes after them.", "values": {"formation_energy_with_its_atom_put_in_its_element_eV": 0.02, "the_same_with_no_atom_moved_eV": 0.84, "element_as": "graphite (space group P6_3/mmc)", "change_of_net_moment_muB": 0.0}, "structure": {"cell": {"a": 3.34, "c": 49.188}, "sites": [["Zr", "3a", 0, 0, 0], ["Zr", "6c", 0, 0, 0.3885], ["Al", "6c", 0, 0, 0.148], ["Al", "6c", 0, 0, 0.2314], ["C", "6c", 0, 0, 0.0837], ["C", "6c", 0, 0, 0.192], ["C", "6c", 0, 0, 0.3055]], "relaxed_in": "r²SCAN", "starting_structure": "a measured one from the Crystallography Open Database"}, "ground_state": {"method": "r²SCAN", "program": "dft", "energy_above_hull_meV_per_atom": 33, "magnetic_order": "none"}, "notes_on_the_results": {"notes": ["Of the sites that DFT relaxed, the cheapest is C2.", "Relaxing moves the nearest atoms: 5 Al by 0.03 to 0.41 Å outwards. The only distance that shortens by 0.4 Å or more, to under 3.6 Å, is Al–C, from 3.16 to 2.62 Å.", "The final run's finer k-points raised the vacancy's energy by 0.14 eV, which is included. A learned potential (PET-OMat) gave DFT its first guesses, and found no other low minimum by pushing the atoms around this vacancy. From the undistorted crystal, DFT reached the same energy. Also relaxed: C1, 0.76 eV higher (its largest move is Al's 0.17 Å); C3, 1.14 eV higher (its largest move is Zr's 0.13 Å). That comparison is only on the relaxation's coarser k-points.", "The crystal lies above a mixture that has elemental C, so C's chemical potential in it may be above the element's, which would raise the energy by as much.", "The remaining notes are on the crystal's structure and ground state.", "The crystal's relaxation began in space group R3m with 13 atoms in the primitive cell, and ended within 0.03 Å of the higher symmetry of space group R-3m."]}, "run_times": {"this_property": ["The learned potential PET-OMat, relaxations of a supercell with a vacancy (90 atoms, 3 defect positions): 47 s on 16 vCPUs (AMD EPYC).", "r²SCAN relaxation in a fixed cell, 5 runs (18 k-points): from 48 s (90 atoms, 4 steps) to 80 s (90 atoms, 6 steps) on 16 vCPUs (AMD EPYC), summing to 5.0 min.", "r²SCAN single point, 13 runs: from 35 s (13 atoms, 1,176 k-points) to 5.1 min (90 atoms, 168 k-points) on 16 vCPUs, summing to 20 min.", "r²SCAN single point (13 atoms, 126 k-points): 9 s on 4 vCPUs (AMD EPYC).", "Together these used 6.9 vCPU-hours.", "Its runs, timed or not, include those on the perfect crystal, but not any shared ones behind its element's energy."]}}